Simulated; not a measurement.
{"series": "On surfaces of Al₂O₃ that end in a halide, SiBr₄ hands one Br to a metal atom, and leaves with one of the surface's halogen atoms", "what_changes": "the face or the site", "about": "These values are gathered from the members' own records, and the series may have further members that aren't given here. A pair of members is compared in the methods that have both. The methods disagree on it if two put it in opposite orders, each by more than any stated margin, and it's otherwise too close to tell if one is within that margin. Signs are counted likewise. A percentage is null where the mean size is within the margin. Agreement between methods doesn't show that they're right.", "quantities": [{"quantity": "the barrier from the lowest earlier minimum on the surface to the saddle, in eV", "methods_and_checks": ["A model of a step in thermal atomic layer etching. Materials and reagents are varied systematically, so this pair needn't be a known or workable etch. A star marks what is bound to the surface. Each gas is the one written molecule, though some would condense or form dimers, as those of Al and Ga do strongly. Plane-wave PAW DFT on slabs in the DFT code, with no zero-point terms. A learned potential proposed the structures, r²SCAN+rVV10 converged them, and any other method is a single point on those. This sort missed our check against the temperatures at which chlorosilanes begin to exchange Cl for F on fluoride powders, which tests only an order. Over 14 cases, the path's highest point over the free reagent in r²SCAN+rVV10 put 16 of 22 like pairs (73%) in the measured order, where the mark was 75% and chance gives 50%. No other reagent or sort of surface was tested. Si(CH₃)₄, which doesn't react, lay above SiCl₄ on 5 of the 5 fluorides that have both values, where the mark was 5 of 6. No single step's measured barrier was found. RPBE has no dispersion term, so can put a state that dispersion binds, as it does a large adsorbed molecule, far too high. The methods' agreement is therefore also counted without it. A search with twice the effort and another seed led DFT to a highest saddle or a product over 0.1 eV lower in 8 of 28 repeated cases (by up to 1.19 eV), and to another sort of outcome in 3. On bare oxides alone, it found a lower one in 4 of 7. "], "members": [{"member": "amorphous Al₂O₃ with 7.2 F per nm²", "note": "F* + SiBr₄ → Br* + SiFBr₃. Si goes to a terminal F of the same Al atom. It's on the prepared surface, which can rebuild to a lower form. Its own record lists a doubt.", "r²SCAN+rVV10": 0.73, "HSE06-D3(BJ)": 0.8, "rev-vdW-DF2": 0.71, "RPBE": 0.71, "ωB97M-V": 0.76}, {"member": "fluorinated α-Al₂O₃(0001), with 10.2 F per nm²", "note": "F* + SiBr₄ → Br* + SiFBr₃. Si goes to a terminal F of the same Al atom. It's on the prepared surface, which can rebuild to a lower form. Its own record lists a doubt.", "r²SCAN+rVV10": 0.55, "HSE06-D3(BJ)": 0.54, "rev-vdW-DF2": 0.55, "RPBE": 0.75, "ωB97M-V": 0.57}, {"member": "fluorinated α-Al₂O₃(0001), with 15.3 F per nm²", "note": "F* + SiBr₄ → Br* + SiFBr₃. Si goes to a bridging F of the same Al atom. The path also pulls the metal atom from its site. No path was converged up to one of its minima, so a higher saddle may lie there. Its path ends far above the lowest product."}], "agreement": {"margin": 0.03, "all methods but RPBE": {"on_each_member's_sign": {"agree": 2, "disagree": 0}, "on_each_pair's_order": {"agree": 1, "disagree": 0}}, "all methods": {"on_each_member's_sign": {"agree": 2, "disagree": 0}, "on_each_pair's_order": {"agree": 0, "disagree": 1}}, "HSE06-D3(BJ) against r²SCAN+rVV10": {"on_each_member's_sign": {"agree": 2, "disagree": 0}, "on_each_pair's_order": {"agree": 1, "disagree": 0}, "mean_difference": 0.03, "mean_absolute_difference_as_percent_of_the_mean_size": 6.3, "mean_absolute_difference_in_changes_between_members_as_percent_of_their_mean_size": 44.4}, "rev-vdW-DF2 against r²SCAN+rVV10": {"on_each_member's_sign": {"agree": 2, "disagree": 0}, "on_each_pair's_order": {"agree": 1, "disagree": 0}, "mean_difference": -0.01, "mean_absolute_difference_as_percent_of_the_mean_size": 1.6, "mean_absolute_difference_in_changes_between_members_as_percent_of_their_mean_size": 11.1}, "ωB97M-V against r²SCAN+rVV10": {"on_each_member's_sign": {"agree": 2, "disagree": 0}, "on_each_pair's_order": {"agree": 1, "disagree": 0}, "mean_difference": 0.025, "mean_absolute_difference_as_percent_of_the_mean_size": 3.9, "mean_absolute_difference_in_changes_between_members_as_percent_of_their_mean_size": 5.6}, "RPBE against r²SCAN+rVV10": {"on_each_member's_sign": {"agree": 2, "disagree": 0}, "on_each_pair's_order": {"agree": 0, "disagree": 1}, "mean_difference": 0.09, "mean_absolute_difference_as_percent_of_the_mean_size": 17.2, "mean_absolute_difference_in_changes_between_members_as_percent_of_their_mean_size": 122.2}}}, {"quantity": "the largest rise on the whole way from the reactants to the products, any desorption included, in eV", "methods_and_checks": ["A model of a step in thermal atomic layer etching. Materials and reagents are varied systematically, so this pair needn't be a known or workable etch. A star marks what is bound to the surface. Each gas is the one written molecule, though some would condense or form dimers, as those of Al and Ga do strongly. Plane-wave PAW DFT on slabs in the DFT code, with no zero-point terms. A learned potential proposed the structures, r²SCAN+rVV10 converged them, and any other method is a single point on those. This sort missed our check against the temperatures at which chlorosilanes begin to exchange Cl for F on fluoride powders, which tests only an order. Over 14 cases, the path's highest point over the free reagent in r²SCAN+rVV10 put 16 of 22 like pairs (73%) in the measured order, where the mark was 75% and chance gives 50%. No other reagent or sort of surface was tested. Si(CH₃)₄, which doesn't react, lay above SiCl₄ on 5 of the 5 fluorides that have both values, where the mark was 5 of 6. No single step's measured barrier was found. RPBE has no dispersion term, so can put a state that dispersion binds, as it does a large adsorbed molecule, far too high. The methods' agreement is therefore also counted without it. A search with twice the effort and another seed led DFT to a highest saddle or a product over 0.1 eV lower in 8 of 28 repeated cases (by up to 1.19 eV), and to another sort of outcome in 3. On bare oxides alone, it found a lower one in 4 of 7. "], "members": [{"member": "amorphous Al₂O₃ with 7.2 F per nm²", "note": "F* + SiBr₄ → Br* + SiFBr₃. Si goes to a terminal F of the same Al atom. It's on the prepared surface, which can rebuild to a lower form. Its own record lists a doubt.", "r²SCAN+rVV10": 0.73, "HSE06-D3(BJ)": 0.8, "rev-vdW-DF2": 0.71, "RPBE": 0.9, "ωB97M-V": 0.76}, {"member": "fluorinated α-Al₂O₃(0001), with 10.2 F per nm²", "note": "F* + SiBr₄ → Br* + SiFBr₃. Si goes to a terminal F of the same Al atom. It's on the prepared surface, which can rebuild to a lower form. Its own record lists a doubt.", "r²SCAN+rVV10": 0.55, "HSE06-D3(BJ)": 0.61, "rev-vdW-DF2": 0.55, "RPBE": 1.35, "ωB97M-V": 0.57}, {"member": "fluorinated α-Al₂O₃(0001), with 15.3 F per nm²", "note": "F* + SiBr₄ → Br* + SiFBr₃. Si goes to a bridging F of the same Al atom. The path also pulls the metal atom from its site. No path was converged up to one of its minima, so a higher saddle may lie there. Its path ends far above the lowest product."}], "agreement": {"margin": 0.03, "all methods but RPBE": {"on_each_member's_sign": {"agree": 2, "disagree": 0}, "on_each_pair's_order": {"agree": 1, "disagree": 0}}, "all methods": {"on_each_member's_sign": {"agree": 2, "disagree": 0}, "on_each_pair's_order": {"agree": 0, "disagree": 1}}, "HSE06-D3(BJ) against r²SCAN+rVV10": {"on_each_member's_sign": {"agree": 2, "disagree": 0}, "on_each_pair's_order": {"agree": 1, "disagree": 0}, "mean_difference": 0.065, "mean_absolute_difference_as_percent_of_the_mean_size": 10.2, "mean_absolute_difference_in_changes_between_members_as_percent_of_their_mean_size": 5.6}, "rev-vdW-DF2 against r²SCAN+rVV10": {"on_each_member's_sign": {"agree": 2, "disagree": 0}, "on_each_pair's_order": {"agree": 1, "disagree": 0}, "mean_difference": -0.01, "mean_absolute_difference_as_percent_of_the_mean_size": 1.6, "mean_absolute_difference_in_changes_between_members_as_percent_of_their_mean_size": 11.1}, "ωB97M-V against r²SCAN+rVV10": {"on_each_member's_sign": {"agree": 2, "disagree": 0}, "on_each_pair's_order": {"agree": 1, "disagree": 0}, "mean_difference": 0.025, "mean_absolute_difference_as_percent_of_the_mean_size": 3.9, "mean_absolute_difference_in_changes_between_members_as_percent_of_their_mean_size": 5.6}, "RPBE against r²SCAN+rVV10": {"on_each_member's_sign": {"agree": 2, "disagree": 0}, "on_each_pair's_order": {"agree": 0, "disagree": 1}, "mean_difference": 0.485, "mean_absolute_difference_as_percent_of_the_mean_size": 75.8, "mean_absolute_difference_in_changes_between_members_as_percent_of_their_mean_size": 350.0}}}, {"quantity": "the saddle's energy from the gas, in eV", "methods_and_checks": ["A model of a step in thermal atomic layer etching. Materials and reagents are varied systematically, so this pair needn't be a known or workable etch. A star marks what is bound to the surface. Each gas is the one written molecule, though some would condense or form dimers, as those of Al and Ga do strongly. Plane-wave PAW DFT on slabs in the DFT code, with no zero-point terms. A learned potential proposed the structures, r²SCAN+rVV10 converged them, and any other method is a single point on those. This sort missed our check against the temperatures at which chlorosilanes begin to exchange Cl for F on fluoride powders, which tests only an order. Over 14 cases, the path's highest point over the free reagent in r²SCAN+rVV10 put 16 of 22 like pairs (73%) in the measured order, where the mark was 75% and chance gives 50%. No other reagent or sort of surface was tested. Si(CH₃)₄, which doesn't react, lay above SiCl₄ on 5 of the 5 fluorides that have both values, where the mark was 5 of 6. No single step's measured barrier was found. RPBE has no dispersion term, so can put a state that dispersion binds, as it does a large adsorbed molecule, far too high. The methods' agreement is therefore also counted without it. A search with twice the effort and another seed led DFT to a highest saddle or a product over 0.1 eV lower in 8 of 28 repeated cases (by up to 1.19 eV), and to another sort of outcome in 3. On bare oxides alone, it found a lower one in 4 of 7. "], "members": [{"member": "amorphous Al₂O₃ with 7.2 F per nm²", "note": "F* + SiBr₄ → Br* + SiFBr₃. Si goes to a terminal F of the same Al atom. It's on the prepared surface, which can rebuild to a lower form. Its own record lists a doubt.", "r²SCAN+rVV10": 0.06, "HSE06-D3(BJ)": -0.06, "rev-vdW-DF2": 0.15, "RPBE": 0.9, "ωB97M-V": 0.05}, {"member": "fluorinated α-Al₂O₃(0001), with 10.2 F per nm²", "note": "F* + SiBr₄ → Br* + SiFBr₃. Si goes to a terminal F of the same Al atom. It's on the prepared surface, which can rebuild to a lower form. Its own record lists a doubt.", "r²SCAN+rVV10": 0.14, "HSE06-D3(BJ)": 0.05, "rev-vdW-DF2": 0.29, "RPBE": 1.35, "ωB97M-V": 0.14}, {"member": "fluorinated α-Al₂O₃(0001), with 15.3 F per nm²", "note": "F* + SiBr₄ → Br* + SiFBr₃. Si goes to a bridging F of the same Al atom. The path also pulls the metal atom from its site. No path was converged up to one of its minima, so a higher saddle may lie there. Its path ends far above the lowest product."}], "agreement": {"margin": 0.03, "all methods but RPBE": {"on_each_member's_sign": {"agree": 1, "disagree": 1}, "on_each_pair's_order": {"agree": 1, "disagree": 0}}, "all methods": {"on_each_member's_sign": {"agree": 1, "disagree": 1}, "on_each_pair's_order": {"agree": 1, "disagree": 0}}, "HSE06-D3(BJ) against r²SCAN+rVV10": {"on_each_member's_sign": {"agree": 1, "disagree": 1}, "on_each_pair's_order": {"agree": 1, "disagree": 0}, "mean_difference": -0.105, "mean_absolute_difference_as_percent_of_the_mean_size": 105.0, "mean_absolute_difference_in_changes_between_members_as_percent_of_their_mean_size": 37.5}, "rev-vdW-DF2 against r²SCAN+rVV10": {"on_each_member's_sign": {"agree": 2, "disagree": 0}, "on_each_pair's_order": {"agree": 1, "disagree": 0}, "mean_difference": 0.12, "mean_absolute_difference_as_percent_of_the_mean_size": 120.0, "mean_absolute_difference_in_changes_between_members_as_percent_of_their_mean_size": 75.0}, "ωB97M-V against r²SCAN+rVV10": {"on_each_member's_sign": {"agree": 2, "disagree": 0}, "on_each_pair's_order": {"agree": 1, "disagree": 0}, "mean_difference": -0.005, "mean_absolute_difference_as_percent_of_the_mean_size": 5.0, "mean_absolute_difference_in_changes_between_members_as_percent_of_their_mean_size": 12.5}, "RPBE against r²SCAN+rVV10": {"on_each_member's_sign": {"agree": 2, "disagree": 0}, "on_each_pair's_order": {"agree": 1, "disagree": 0}, "mean_difference": 1.02, "mean_absolute_difference_as_percent_of_the_mean_size": 1025.0, "mean_absolute_difference_in_changes_between_members_as_percent_of_their_mean_size": 462.5}}}, {"quantity": "the adsorption energy, in eV", "methods_and_checks": ["A model of a step in thermal atomic layer etching. Materials and reagents are varied systematically, so this pair needn't be a known or workable etch. A star marks what is bound to the surface. Each gas is the one written molecule, though some would condense or form dimers, as those of Al and Ga do strongly. Plane-wave PAW DFT on slabs in the DFT code, with no zero-point terms. A learned potential proposed the structures, r²SCAN+rVV10 converged them, and any other method is a single point on those. This sort missed our check against the temperatures at which chlorosilanes begin to exchange Cl for F on fluoride powders, which tests only an order. Over 14 cases, the path's highest point over the free reagent in r²SCAN+rVV10 put 16 of 22 like pairs (73%) in the measured order, where the mark was 75% and chance gives 50%. No other reagent or sort of surface was tested. Si(CH₃)₄, which doesn't react, lay above SiCl₄ on 5 of the 5 fluorides that have both values, where the mark was 5 of 6. No single step's measured barrier was found. RPBE has no dispersion term, so can put a state that dispersion binds, as it does a large adsorbed molecule, far too high. The methods' agreement is therefore also counted without it. A search with twice the effort and another seed led DFT to a highest saddle or a product over 0.1 eV lower in 8 of 28 repeated cases (by up to 1.19 eV), and to another sort of outcome in 3. On bare oxides alone, it found a lower one in 4 of 7. "], "members": [{"member": "amorphous Al₂O₃ with 7.2 F per nm²", "note": "F* + SiBr₄ → Br* + SiFBr₃. It's on the prepared surface, which can rebuild to a lower form. Its own record lists a doubt.", "r²SCAN+rVV10": -0.66, "HSE06-D3(BJ)": -0.85, "rev-vdW-DF2": -0.56, "RPBE": 0.19, "ωB97M-V": -0.71}, {"member": "fluorinated α-Al₂O₃(0001), with 10.2 F per nm²", "note": "F* + SiBr₄ → Br* + SiFBr₃. It's on the prepared surface, which can rebuild to a lower form. Its own record lists a doubt.", "r²SCAN+rVV10": -0.41, "HSE06-D3(BJ)": -0.5, "rev-vdW-DF2": -0.26, "RPBE": 0.59, "ωB97M-V": -0.43}, {"member": "fluorinated α-Al₂O₃(0001), with 15.3 F per nm²", "note": "F* + SiBr₄ → Br* + SiFBr₃. Its own record lists a doubt.", "r²SCAN+rVV10": -0.36, "HSE06-D3(BJ)": -0.55, "rev-vdW-DF2": -0.31, "RPBE": 0.19, "ωB97M-V": -0.39}], "agreement": {"margin": 0.03, "all methods but RPBE": {"on_each_member's_sign": {"agree": 3, "disagree": 0}, "on_each_pair's_order": {"agree": 2, "disagree": 1}}, "all methods": {"on_each_member's_sign": {"agree": 0, "disagree": 3}, "on_each_pair's_order": {"agree": 1, "disagree": 1, "too_close_to_tell": 1}}, "HSE06-D3(BJ) against r²SCAN+rVV10": {"on_each_member's_sign": {"agree": 3, "disagree": 0}, "on_each_pair's_order": {"agree": 2, "disagree": 1}, "mean_difference": -0.157, "mean_absolute_difference_as_percent_of_the_mean_size": 32.9, "mean_absolute_difference_in_changes_between_members_as_percent_of_their_mean_size": 33.3}, "rev-vdW-DF2 against r²SCAN+rVV10": {"on_each_member's_sign": {"agree": 3, "disagree": 0}, "on_each_pair's_order": {"agree": 2, "disagree": 1}, "mean_difference": 0.1, "mean_absolute_difference_as_percent_of_the_mean_size": 21.0, "mean_absolute_difference_in_changes_between_members_as_percent_of_their_mean_size": 33.3}, "ωB97M-V against r²SCAN+rVV10": {"on_each_member's_sign": {"agree": 3, "disagree": 0}, "on_each_pair's_order": {"agree": 3, "disagree": 0}, "mean_difference": -0.0333, "mean_absolute_difference_as_percent_of_the_mean_size": 7.0, "mean_absolute_difference_in_changes_between_members_as_percent_of_their_mean_size": 10.0}, "RPBE against r²SCAN+rVV10": {"on_each_member's_sign": {"agree": 0, "disagree": 3}, "on_each_pair's_order": {"agree": 1, "disagree": 1, "too_close_to_tell": 1}, "mean_difference": 0.8, "mean_absolute_difference_as_percent_of_the_mean_size": 167.8, "mean_absolute_difference_in_changes_between_members_as_percent_of_their_mean_size": 150.0}}}, {"quantity": "the reaction energy, in eV", "methods_and_checks": ["A model of a step in thermal atomic layer etching. Materials and reagents are varied systematically, so this pair needn't be a known or workable etch. A star marks what is bound to the surface. Each gas is the one written molecule, though some would condense or form dimers, as those of Al and Ga do strongly. Plane-wave PAW DFT on slabs in the DFT code, with no zero-point terms. A learned potential proposed the structures, r²SCAN+rVV10 converged them, and any other method is a single point on those. This sort missed our check against the temperatures at which chlorosilanes begin to exchange Cl for F on fluoride powders, which tests only an order. Over 14 cases, the path's highest point over the free reagent in r²SCAN+rVV10 put 16 of 22 like pairs (73%) in the measured order, where the mark was 75% and chance gives 50%. No other reagent or sort of surface was tested. Si(CH₃)₄, which doesn't react, lay above SiCl₄ on 5 of the 5 fluorides that have both values, where the mark was 5 of 6. No single step's measured barrier was found. RPBE has no dispersion term, so can put a state that dispersion binds, as it does a large adsorbed molecule, far too high. The methods' agreement is therefore also counted without it. A search with twice the effort and another seed led DFT to a highest saddle or a product over 0.1 eV lower in 8 of 28 repeated cases (by up to 1.19 eV), and to another sort of outcome in 3. On bare oxides alone, it found a lower one in 4 of 7. "], "members": [{"member": "amorphous Al₂O₃ with 7.2 F per nm²", "note": "F* + SiBr₄ → Br* + SiFBr₃. It's on the prepared surface, which can rebuild to a lower form. Its own record lists a doubt.", "r²SCAN+rVV10": -0.3, "HSE06-D3(BJ)": -0.31, "rev-vdW-DF2": -0.22, "RPBE": -0.14, "ωB97M-V": -0.32}, {"member": "fluorinated α-Al₂O₃(0001), with 10.2 F per nm²", "note": "F* + SiBr₄ → Br* + SiFBr₃. It's on the prepared surface, which can rebuild to a lower form. Its own record lists a doubt.", "r²SCAN+rVV10": -0.35, "HSE06-D3(BJ)": -0.38, "rev-vdW-DF2": -0.28, "RPBE": -0.19, "ωB97M-V": -0.38}, {"member": "fluorinated α-Al₂O₃(0001), with 15.3 F per nm²", "note": "F* + SiBr₄ → Br* + SiFBr₃. The surface after is in the lowest form that was found with the ligand on that atom, and not the path's own. Its own record lists a doubt.", "r²SCAN+rVV10": 0.89, "rev-vdW-DF2": 0.92, "RPBE": 1.16, "HSE06-D3(BJ)": 0.76, "ωB97M-V": 0.8}], "agreement": {"margin": 0.03, "all methods but RPBE": {"on_each_member's_sign": {"agree": 3, "disagree": 0}, "on_each_pair's_order": {"agree": 3, "disagree": 0}}, "all methods": {"on_each_member's_sign": {"agree": 3, "disagree": 0}, "on_each_pair's_order": {"agree": 3, "disagree": 0}}, "HSE06-D3(BJ) against r²SCAN+rVV10": {"on_each_member's_sign": {"agree": 3, "disagree": 0}, "on_each_pair's_order": {"agree": 3, "disagree": 0}, "mean_difference": -0.0567, "mean_absolute_difference_as_percent_of_the_mean_size": 11.0, "mean_absolute_difference_in_changes_between_members_as_percent_of_their_mean_size": 9.7}, "rev-vdW-DF2 against r²SCAN+rVV10": {"on_each_member's_sign": {"agree": 3, "disagree": 0}, "on_each_pair's_order": {"agree": 3, "disagree": 0}, "mean_difference": 0.06, "mean_absolute_difference_as_percent_of_the_mean_size": 11.7, "mean_absolute_difference_in_changes_between_members_as_percent_of_their_mean_size": 4.0}, "ωB97M-V against r²SCAN+rVV10": {"on_each_member's_sign": {"agree": 3, "disagree": 0}, "on_each_pair's_order": {"agree": 3, "disagree": 0}, "mean_difference": -0.0467, "mean_absolute_difference_as_percent_of_the_mean_size": 9.1, "mean_absolute_difference_in_changes_between_members_as_percent_of_their_mean_size": 5.6}, "RPBE against r²SCAN+rVV10": {"on_each_member's_sign": {"agree": 3, "disagree": 0}, "on_each_pair's_order": {"agree": 3, "disagree": 0}, "mean_difference": 0.197, "mean_absolute_difference_as_percent_of_the_mean_size": 38.3, "mean_absolute_difference_in_changes_between_members_as_percent_of_their_mean_size": 8.9}}}]}